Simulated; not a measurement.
{"formula": "BaCu3InS4", "space_group": "Ama2", "property": "Seebeck coefficient against doping and temperature", "of": {"carriers": "electrons"}, "method": {"name": "Boltzmann equation at a constant relaxation time, on r²SCAN's bands with spin–orbit coupling", "program": "The DFT code and BoltzTraP2 26.3.1", "known_error": "In our only tests with gaps over 1 eV in r²SCAN, on three oxides and TiCoSb, whose gaps reach 2.2 eV, it fell short of all 14 measured coefficients, typically by a third. Our checks add no k-points between the lines that a note describes, so a value can occasionally be off by several times what they show, above all where many bands cross near an edge, as in a supercell."}, "notes": ["Each mass is that of one parabolic band with as many electrons and the same conductivity or Seebeck coefficient.", "The values without an axis are for grains of all orientations side by side.", "While one sign of carrier conducts, the coefficient depends on how the relaxation time changes with energy, and not on its length. The second set of values has scattering in proportion to the density of states, which in doped crystals missed measurements by more, nearly always falling short, and sometimes had the wrong sign.", "The highest power factor is sought among the dopings of 10¹⁷ to 10²¹ per cm³ that give the coefficient the carriers' own sign, and leave the Fermi level within 0.5 eV of the gap.", "Doping only moves the Fermi level in the static crystal's bands, which is crude at 10²¹ per cm³. Phonon drag and polarons are left out, and whether the crystal can be so doped or so heated isn't calculated.", "The remaining notes are on the crystal's structure and ground state.", "r²SCAN puts Cu's and Ag's filled d levels too high, so such a compound's gap is typically 0.6 to 1.1 eV too narrow, and can close."], "caution": "Some of these results are doubtful; see the notes after them.", "values": {"net_doping_per_cm3": [1e+18, 1e+19, 1e+20, 1e+21], "seebeck_coefficient_microvolt_per_K": {"300 K": [-322, -143, -41, null], "600 K": [-415, -225, -80, null], "900 K": [-472, -280, -118, null]}, "seebeck_coefficient_with_scattering_by_density_of_states_microvolt_per_K": {"300 K": [-272, -100, -13, null], "600 K": [-358, -169, -31, null], "900 K": [-409, -216, -54, null]}, "seebeck_coefficient_by_axis_microvolt_per_K": {"a": {"300 K": [-322, -143, -41, null], "600 K": [-415, -225, -82, null], "900 K": [-472, -283, -123, null]}, "b": {"300 K": [-321, -142, -39, null], "600 K": [-413, -222, -76, null], "900 K": [-469, -276, -111, null]}, "c": {"300 K": [-323, -144, -41, null], "600 K": [-416, -226, -81, null], "900 K": [-474, -282, -118, null]}}, "conductivity_over_relaxation_time_1e18_per_ohm_m_s": {"300 K": [0.1, 0.98, 7.6, null], "600 K": [0.093, 0.9, 7.3, null], "900 K": [0.082, 0.8, 6.5, null]}, "conductivity_over_relaxation_time_by_axis_1e18_per_ohm_m_s": {"a": {"300 K": [0.11, 1.0, 7.9, null], "600 K": [0.096, 0.93, 7.5, null], "900 K": [0.086, 0.83, 6.8, null]}, "b": {"300 K": [0.08, 0.76, 5.7, null], "600 K": [0.071, 0.69, 5.4, null], "900 K": [0.062, 0.6, 4.8, null]}, "c": {"300 K": [0.12, 1.2, 9.3, null], "600 K": [0.11, 1.1, 8.8, null], "900 K": [0.099, 0.97, 7.9, null]}}, "undoped_seebeck_coefficient_microvolt_per_K": {"600 K": -608, "900 K": -432}, "undoped_seebeck_coefficient_with_scattering_by_density_of_states_microvolt_per_K": {"600 K": -950, "900 K": -628}, "undoped_seebeck_coefficient_by_axis_microvolt_per_K": {"a": {"600 K": -200, "900 K": -162}, "b": {"600 K": -960, "900 K": -656}, "c": {"600 K": -905, "900 K": -625}}, "undoped_conductivity_over_relaxation_time_1e18_per_ohm_m_s": {"600 K": 9.5e-05, "900 K": 0.0068}, "undoped_conductivity_over_relaxation_time_by_axis_1e18_per_ohm_m_s": {"a": {"600 K": 0.00013, "900 K": 0.0088}, "b": {"600 K": 6.2e-05, "900 K": 0.0044}, "c": {"600 K": 9.9e-05, "900 K": 0.0072}}, "undoped_carriers_of_each_sign_per_cm3": {"600 K": 840000000000000.0, "900 K": 6.9e+16}, "fermi_level_above_the_conduction_band_bottom_eV": {"300 K": [-0.03, 0.05, 0.25, null], "600 K": [-0.12, 0.01, 0.24, null], "900 K": [-0.24, -0.05, 0.21, null]}, "conductivity_mass_in_electron_masses": {"300 K": [0.27, 0.29, 0.37, null], "600 K": [0.3, 0.31, 0.39, null], "900 K": [0.34, 0.35, 0.43, null]}, "seebeck_mass_in_electron_masses": {"300 K": [0.26, 0.27, 0.29, null], "600 K": [0.27, 0.28, 0.3, null], "900 K": [0.29, 0.29, 0.32, null]}, "highest_power_factor_over_relaxation_time_1e10_W_per_m_K2_s": {"300 K": 2.0, "600 K": 5.4, "900 K": 9.3}, "doping_at_that_power_factor_per_cm3": {"300 K": 1e+19, "600 K": 3e+19, "900 K": 6e+19}, "seebeck_coefficient_at_that_power_factor_microvolt_per_K": {"300 K": -133, "600 K": -140, "900 K": -145}, "gap_of_these_bands_eV": 1.15}, "structure": {"cell": {"a": 10.557, "b": 10.763, "c": 6.684}, "sites": [["Ba", "4a", 0, 0, 0], ["Cu", "4b", 0.25, 0.1126, 0.2976], ["Cu", "8c", 0.1234, 0.2136, 0.5879], ["In", "4b", 0.25, 0.3653, 0.0888], ["S", "4b", 0.25, 0.0754, 0.7508], ["S", "4b", 0.25, 0.4056, 0.7296], ["S", "8c", 0.0738, 0.248, 0.2547]], "relaxed_in": "r²SCAN", "starting_structure": "a calculated one from the Open Quantum Materials Database"}, "ground_state": {"method": "r²SCAN", "program": "dft", "energy_above_hull_meV_per_atom": 12, "magnetic_order": "none"}, "notes_on_the_results": {"notes": ["The bands have a gap of 1.15 eV, against a gap of 1.15 eV without spin–orbit coupling.", "Within 0.3 eV of their bottom, the conduction bands have minima at Γ (one valley).", "The sums count the calculated bands' states within 1.2 eV of the band edges, with BoltzTraP2's limit on the Fermi function's argument (fd._FD_XMAX) set to 60. For the second set, our script finds the mean squared velocity at each energy in bins of 0.005 meV, on up to eight randomly shifted k-meshes.", "BoltzTraP2 interpolated the bands from 700 k-points that symmetry leaves distinct, and misses further points near the edges by about 1 meV. The crystal's lattice planes lie up to 10.6 Å apart, so each k-point near a band edge was put on a line of 12 across the zone, at right angles to those planes. As a check, the sums were repeated with lines of half as many, and with a Fourier series that is smoother from one line to the next, each time with other random shifts. That changes the given tables of Seebeck coefficients and conductivities by 3% or less, with a coefficient's size taken as at least 86 μV/K and at most 500.", "The undoped values hang on the gap, and the coefficient above all on the assumption that electrons and holes have the same relaxation time. At 600 and 900 K they hold only for a perfect crystal, since a real one's defects can outnumber so few carriers. At 300 K so few carriers cross the gap that they aren't given.", "A null Seebeck coefficient at one doping is where the Fermi level would lie over 0.5 eV beyond the gap, which wasn't calculated."]}, "run_times": {"this_property": ["r²SCAN+SOC single point with band energies, 3 runs (18 atoms, 32 k-points): from 43 s (bands at 26 k-points) to 2.6 min (bands at 153 k-points) on 16 vCPUs (AMD EPYC), summing to 5.4 min.", "r²SCAN+SOC single point with band energies, 3 runs (18 atoms, 32 k-points): from 3.4 min (bands at 147 k-points) to 7.0 min (bands at 148 k-points) on 16 vCPUs (Intel Xeon), summing to 15 min.", "BoltzTraP2, band interpolation and Boltzmann transport, 3 runs (18 atoms, 28 bands): from 17 s (631 irreducible k-points) to 49 s (700 irreducible k-points) on 4 vCPUs (AMD EPYC), summing to 83 s.", "BoltzTraP2, band interpolation and search for valleys (18 atoms, 28 bands, 263 irreducible k-points): 2 s on 4 vCPUs (AMD EPYC).", "Together these used 5.6 vCPU-hours."]}}